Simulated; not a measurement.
{"material": "amorphous Si₆₀B₂₂Al₁₈ oxynitride with 41% N", "nominal_atomic_percent": {"Al": 7.22, "B": 8.82, "N": 24.56, "O": 35.34, "Si": 24.06}, "how_its_cells_were_made": "The learned potential PET-MAD-S 1.6 cooled 6 melts of about 99 atoms (starting temperature 3800 to 4400 K) at 100 to 120 K/ps, with its pressure corrected to DFT's, to 45% of their starting temperature, and then to 300 K in a few ps. VASP, in r²SCAN+rVV10 without spin, then relaxed each glass's atoms and volume at 0 K. Springs kept the hot anions from pairing. So fast a quench leaves more disorder than a real glass has, and the composition may really crystallise or unmix.", "caution": "Some of these results are doubtful; see the notes after them.", "cell": "Number 6 of 6. One cell's values scatter about the glass's.", "atoms_in_the_cell": {"Al": 7, "B": 9, "N": 24, "O": 36, "Si": 24}, "structure": {"method": "A learned potential's quench, last relaxed in r²SCAN+rVV10 by our DFT code.", "cubic_cell_side_angstrom": 10.402, "positions_angstrom": {"Al": [[1.26, 10.03, 8.07], [5.94, 7.32, 4.17], [2.46, 5.44, 7.05], [5.29, 9.0, 6.76], [5.88, 4.89, 5.15], [8.74, 1.92, 10.05], [8.31, 5.35, 9.25]], "B": [[5.06, 6.26, 7.16], [9.49, 3.7, 3.03], [1.42, 1.63, 0.46], [5.31, 2.34, 3.6], [10.32, 3.57, 10.22], [7.9, 2.12, 7.28], [3.3, 0.94, 3.96], [3.98, 1.74, 10.13], [0.92, 7.07, 2.54]], "N": [[9.63, 6.58, 9.65], [4.05, 1.98, 4.03], [2.6, 2.19, 10.2], [1.09, 1.3, 7.47], [6.72, 6.14, 9.99], [2.22, 6.21, 2.53], [6.15, 9.42, 1.37], [1.27, 3.03, 5.82], [10.12, 9.05, 8.44], [9.89, 6.84, 2.75], [8.99, 8.8, 0.81], [4.68, 5.96, 4.29], [0.96, 8.49, 2.33], [2.24, 6.96, 10.17], [0.11, 2.19, 0.17], [0.95, 4.53, 10.02], [2.71, 3.89, 7.99], [6.1, 1.9, 2.52], [3.33, 8.97, 1.23], [7.47, 0.87, 0.43], [8.74, 2.51, 2.9], [2.5, 10.21, 3.84], [7.49, 6.07, 4.86], [5.95, 7.39, 7.47]], "O": [[5.64, 0.01, 7.67], [8.35, 8.42, 3.69], [3.7, 9.33, 6.14], [9.84, 4.96, 5.37], [8.25, 5.18, 7.52], [6.42, 4.27, 1.55], [8.9, 2.45, 6.37], [8.48, 4.67, 2.86], [2.15, 5.26, 5.13], [8.32, 1.59, 8.43], [1.08, 9.17, 6.29], [6.38, 8.76, 5.29], [8.91, 3.83, 10.04], [6.55, 2.33, 6.99], [2.59, 9.52, 9.0], [2.35, 7.63, 4.66], [8.79, 9.6, 6.15], [10.27, 1.09, 4.79], [0.4, 3.91, 3.33], [1.11, 6.22, 7.78], [1.56, 0.59, 1.34], [7.46, 8.64, 9.37], [3.74, 6.56, 7.16], [4.77, 8.13, 9.71], [4.48, 0.97, 0.72], [9.49, 7.22, 6.33], [3.49, 4.66, 0.32], [4.71, 6.64, 1.37], [6.18, 3.45, 4.13], [4.83, 8.41, 3.37], [6.99, 6.68, 2.42], [4.85, 2.13, 9.14], [9.61, 10.32, 2.67], [3.81, 1.78, 6.82], [5.51, 5.01, 6.81], [7.69, 0.52, 4.31]], "Si": [[5.23, 1.57, 7.64], [2.34, 2.48, 7.09], [7.55, 9.59, 0.45], [2.5, 3.82, 9.67], [7.16, 3.27, 2.69], [9.11, 1.04, 3.66], [9.64, 8.68, 2.42], [0.85, 6.15, 9.37], [3.03, 6.06, 1.03], [7.8, 9.43, 4.89], [2.44, 9.1, 5.23], [6.23, 5.83, 1.16], [0.81, 4.3, 4.87], [9.93, 8.66, 6.8], [3.05, 6.28, 4.08], [3.16, 8.43, 9.99], [4.81, 8.48, 1.8], [8.39, 6.3, 3.33], [8.69, 5.83, 6.14], [2.09, 9.71, 2.16], [6.16, 7.51, 9.11], [9.27, 8.2, 9.64], [5.99, 0.79, 1.27], [0.04, 1.89, 6.21]]}}, "density": {"method": "The volume that VASP's r²SCAN+rVV10 gave after the learned potential's quench.", "known_error": "It was 4% from the measured density (root mean square) in 45 oxide glasses and dense films.", "g_per_cm3": 2.76}, "thermal_conductivity": {"method": "Calculated by the harmonic theory of Allen and Feldman, in r²SCAN+rVV10 without spin, by our plane-wave PAW DFT code. That relaxed the cell's atoms again at its volume, to 0.003 eV/Å, and found its force constants by perturbation theory, at 500 eV and Γ. They were interpolated to 4×4×4 wavevectors, with the long-ranged forces of the Born charges. A mode's diffusivity sums its couplings to the others by the heat flux, and we gave that sum's delta function a Gaussian's standard deviation of 1.8 meV, which is four spacings of the lower half of the modes. The modes have Bose–Einstein statistics, and the structure is frozen at every temperature. Anharmonicity, the long free paths of sound waves, any electrons' heat and a film's interfaces are left out.", "known_error": "It usually reads low, and it failed its check on films. For about 55 bulk oxide glasses at room temperature, it gave a median 0.8 of the measured value, and 0.65 to 1.1 for eight in ten. About a quarter of those were measured as diffusivities, which we multiplied by our own heat capacities. For 19 oxide and nitride films the median was 0.8 too, but that range was 0.5 to 1.6, and it predicted the changes between one laboratory's films no better than assuming none. In–Zn and In–Ga–Zn oxides read 0.45 to 0.75, and no oxide of Hf or Zr could be checked. Other temperatures are nearly unchecked, and the cold values can be much lower still, as Si₃N₄'s was at 100 K.", "at_300_k_w_per_m_k": 1.17, "along_x_y_and_z_at_300_k_w_per_m_k": [1.4, 1.15, 0.962], "by_temperature_w_per_m_k": {"100 K": 0.476, "150 K": 0.729, "200 K": 0.92, "250 K": 1.06, "300 K": 1.17, "400 K": 1.32, "500 K": 1.41, "600 K": 1.46}}, "dielectric_response": {"method": "Perturbation theory in r²SCAN+rVV10 by our DFT code, on a shifted 2×2×2 mesh, with the ions' part from the harmonic modes at Γ. One soft mode can dominate that part in a cell.", "known_error": "These weren't themselves checked against measurements. In 356 oxide cells both constants were a median 2% above those of a method in VASP, whose static constant erred by about 25% against measured oxides. That one was 1.6 to 1.8 times too high for five of nine films with much La or Zr, and only 0.4 to 0.6 of the four highest measured constants, those of Nb₂O₅, SrTa₂O₆, LaLuO₃ and a bismuth borate.", "electronic_dielectric_constant": 3.08, "static_dielectric_constant": 6.58, "mean_born_charges_e": {"Al": 2.81, "B": 2.11, "N": -2.14, "O": -1.85, "Si": 3.31}}, "notes_on_the_results": {"caution": ["In this cell, as last relaxed in r²SCAN+rVV10 by our DFT code, boron has only two neighbours within 2 Å at 1 of 9 sites. The learned potential's fast quench often leaves such atoms, which a real glass needn't have. In r²SCAN+rVV10, cells with them typically have a harmonic mode at 1,800 to 2,100 cm⁻¹, which cells without them lack."]}, "run_times": ["r²SCAN+rVV10 relaxation, perturbation theory with a field and Allen–Feldman sums in our DFT code (100 atoms): 269 s on 16 vCPUs (AMD EPYC)."]}